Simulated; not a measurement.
{"step": "SiCl2SiCl3* → SiCl3* + SiCl2*", "face": "HfSi(210)", "about": "Part of a network of reactions for the thermal atomic layer deposition of HfSi on itself. The slab was cut from the crystal at rev-vdW-DF2's lattice (a = 6.878, b = 3.778, c = 5.234 Å), and is 6.0 Å thick, with its lowest 42% of atoms held and Si outermost. In rev-vdW-DF2 it had the lowest surface energy of 39 endings of 9 low-index faces that aren't polar, each in its smallest cell, at chemical potentials midway between those of the film's equilibria with its two neighbouring solids. In rev-vdW-DF2's tests of this slab with Cl, CO and an adatom, a finer k-mesh than the energies' moved an energy of adsorption by up to 0.004 eV (0.2%), a wider cell (where the site was the same) by 0.009 eV (0.5%), and more held layers by 0.07 eV (4.1%), where the percentages are of those energies' mean size.", "method": "Plane-wave PAW DFT in our DFT code. rev-vdW-DF2 made the structures and vibrations, from starts that learned potentials proposed, and r²SCAN+rVV10, optB88-vdW and RPBE are single points on those structures. optB88-vdW is close kin to rev-vdW-DF2, so their agreement shows little, and RPBE has no dispersion, so it binds large fragments too weakly. A star marks what is adsorbed. Each fragment is alone in its cell on a clean face, where a film that grows is crowded and rough. Energies are electronic, with no zero-point energy unless they say so. The slab is Hf24Si24, with its lowest 20 atoms held, in a cell of 1.07 nm² by 25 Å, with a dipole correction. Its k-mesh is 2×2 shifted for structures and 3×3 for energies, which are extrapolated from a Gaussian smearing of 0.2 eV. Each energy had a search for lower electronic states. rev-vdW-DF2's also tested for a magnet, and the other methods have spin only where it found one. Wavenumbers are with the slab held still, so by the reduced mass the stretch of a bond to one of its atoms is too low, by up to about half where that atom is much the lighter. Reactants and products are each at their lowest found, and apart, from runs that aren't among those timed here. Atoms count as bonded within 1.22 times the sum of their covalent radii plus 0.1 Å, and hollows of different stacking aren't told apart.", "search": "The learned potential PET-MAD began 36 scans and 80 guesses with the bonds half made, and refined the lowest, which it also tried at 24 other places. Another learned potential climbed from 32 copies of the lowest tops. DFT tried 3 of the lowest paths, and a lower one may exist. Moves between sites and conformers are taken to be faster than the step. One calculator jumped between all these structures, which is the likely cause of any warning on its trajectory's energy.", "known_errors": ["Against 15 barriers of small molecules on Ru, Rh, Ir and NiAl, derived from measurements (three are those of functionals that match molecular beams, one of them RPBE), the mean absolute error was 0.41 eV (46% of the mean size) in rev-vdW-DF2, 0.50 (55%) in r²SCAN+rVV10, 0.35 (39%) in optB88-vdW and 0.16 (18%) in RPBE. On average rev-vdW-DF2 put the 7 from the gas 0.56 eV (77%) too low, the 5 splittings on the surface 0.29 eV (31%) too low and the 3 recombinations 0.28 eV (22%) too high. In rev-vdW-DF2, 29 differences between them of over 0.2 eV (0.87 on average) were 58% off, and 86% had the right sign. So rev-vdW-DF2 missed our pass mark (0.2 eV and 25%, with differences under 50% off and 85% right in sign). RPBE met it. Trends between faces are barely tested. No measured case had a halogen, a precursor or a large ligand, or was on Mo or a silicide.", "A random 162 steps were searched again on PET-MAD alone, about three times as hard and from another seed. In rev-vdW-DF2 its top was over 0.1 eV lower (about 14% of a typical barrier) in 24, and that much higher in 11. Only 10 of the lower ones were converged saddles that lead to the products, and those were at most 0.5 eV lower.", "As a test of the program alone, VASP made r²SCAN+rVV10 single points on the same structures for 1099 steps of smaller fragments without spin. Its barriers differed from our DFT code's by a mean 0.004 eV (0.6% of their mean size), and by at most 0.03."], "outcome": "The top is a saddle that was converged on DFT's forces, with a negative curvature along its mode. DFT relaxations from its two sides gave the structures before and after it. Those could stop at 0.05 eV/Å, so either may be a shelf and no true minimum. The saddle's mode hardly changes the reacting Si–Si distance, so it's mainly another motion, such as a turn, a slide or an approach to the slab.", "top_above_the_reactants_eV": {"rev-vdW-DF2": 0.82, "r²SCAN+rVV10": 1.13, "optB88-vdW": 0.78, "RPBE": 1.02, "range": "0.35 eV, 37% of their mean size (0.35 eV without RPBE)"}, "reaction_energy_eV": {"rev-vdW-DF2": -0.8, "r²SCAN+rVV10": -0.65, "optB88-vdW": -0.73, "RPBE": -0.47, "range": "0.33 eV, 50% of their mean size (0.15 eV without RPBE)", "signs": "agree"}, "rates": {"about": "By transition-state theory, at kT/h over the highest in free energy of the top and the two sides, with no tunnelling, diffusion or count of equivalent paths. Where two fragments meet, a constant is per site, and is to be multiplied by both coverages. The adsorbate's atoms vibrate harmonically on a rigid slab, with imaginary modes and those under 50 cm⁻¹ raised to that, which understates the entropy of what is loosely bound.", "°C": [200, 300, 400], "forward": {"rev-vdW-DF2_zero_point_change_to_the_top_eV": -0.05, "rev-vdW-DF2_prefactor_over_the_top_at_300_°C_per_s": "2.3e+13", "log10_rate_constant_per_s": {"rev-vdW-DF2": [5.1, 6.6, 7.7], "r²SCAN+rVV10": [1.8, 3.9, 5.4], "optB88-vdW": [5.5, 6.9, 7.9], "RPBE": [3.0, 4.8, 6.2], "range": [3.7, 3.0, 2.5], "range_without_RPBE": [3.7, 3.0, 2.5]}}, "backward": {"rev-vdW-DF2_zero_point_change_to_the_top_eV": -0.02, "rev-vdW-DF2_prefactor_over_the_top_at_300_°C_per_s": "2.2e+13", "log10_rate_constant_per_s": {"rev-vdW-DF2": [-3.8, -0.7, 1.4], "r²SCAN+rVV10": [-5.4, -2.1, 0.2], "optB88-vdW": [-2.6, 0.2, 2.2], "RPBE": [-2.4, 0.4, 2.3], "range": [3.0, 2.5, 2.1], "range_without_RPBE": [2.8, 2.3, 2.0]}}}, "in_rev-vdW-DF2": {"apart": {"SiCl2SiCl3*": "Cl to 1 Hf (×3); Si to 1 Hf", "SiCl3*": "Si to 1 Hf; Cl to 1 Hf (×2)", "SiCl2*": "Cl to 1 Hf (×2); Si to 3 Hf and 1 Si"}, "along_the_path": {"before": {"eV_against_the_top_on_the_structures_mesh": -0.44, "parting_Si2–Si4_Å": 2.41, "bonded": "Si to 2 Hf; Cl to 1 Hf (×3)"}, "top": {"eV_against_the_top_on_the_structures_mesh": 0.0, "parting_Si2–Si4_Å": 3.17, "bonded": "Si to 2 Hf and 1 Si; Cl to 1 Hf (×3)"}, "after": {"eV_against_the_top_on_the_structures_mesh": -1.05, "parting_Si2–Si4_Å": 4.53, "bonded": "Si to 2 Hf; Cl to 1 Hf (×4); Si to 2 Hf and 2 Si"}}, "at_the_top": {"bonds_to_the_slab_Å": {"Si2–Hf(s)": [2.59, 3.13], "Si2–Si(s)": [2.89], "Cl3–Hf(s)": [2.6], "Cl5–Hf(s)": [2.53], "Cl6–Hf(s)": [2.51]}, "own_bonds_Å": {"Cl1–Si2": 2.11, "Si2–Cl3": 2.29, "Si4–Cl5": 2.49, "Si4–Cl6": 2.54, "Si4–Cl7": 2.1}, "bader_charge_e": -1.28, "bader_charges_e": {"Cl1": -0.73, "Si2": 0.84, "Cl3": -0.69, "Si4": 1.29, "Cl5": -0.65, "Cl6": -0.64, "Cl7": -0.7}, "work_function_eV": {"clean": 4.4, "with_it": 4.86}, "d_band_centre_of_the_bonded_atoms_when_clean_eV": 1.39, "largest_move_of_a_slab_atom_Å": 0.21, "wavenumbers_cm-1": "38i 41 51 52 61 73 76 98 110 123 126 138 168 180 187 211 235 245 301 461 482", "structure_Å": "Cl1 0.00 0.00 2.97; Si2 -1.14 1.04 1.53; Cl3 -0.39 3.07 2.25; Si4 -3.74 0.15 3.11; Cl5 -5.12 2.05 2.29; Cl6 -3.10 -2.16 2.25; Cl7 -5.44 -0.70 4.01; Si(s) 0.58 0.75 -0.77; Hf(s) -2.18 0.80 -0.83; Hf(s) -0.06 3.33 -0.32; Hf(s) -5.22 2.18 -0.24; Hf(s) -2.85 -2.44 -0.23"}}, "notes": ["Past the top further bonds part, to give SiCl2* + SiCl* + 2 Cl*, so the path doesn't end at the equation's products, and any backward rate follows only from detailed balance."], "run_times": ["a search for a fragment's poses with the learned potential PET-MAD (55 atoms): 438 s on 16 vCPUs (Intel Xeon).", "a search for a step's saddles with the learned potential PET-MAD (55 atoms): 2,370 s on 16 vCPUs (Intel Xeon).", "rev-vdW-DF2 search for a saddle and its ends in our DFT code, with the learned potential PET-MAD choosing the steps, 2 runs (55 atoms): 760 to 1,291 s each on 16 vCPUs (AMD EPYC, Intel Xeon).", "rev-vdW-DF2 relaxation of a slab in our DFT code (48 atoms): 69 s on 16 vCPUs (Intel Xeon).", "rev-vdW-DF2 single point on a slab in our DFT code, with a search for lower electronic states, 3 runs (48 to 55 atoms): 46 to 227 s each on 16 vCPUs (AMD EPYC).", "r²SCAN+rVV10 single point on a slab in our DFT code, with a search for lower electronic states, 2 runs (48 to 55 atoms): 94 to 96 s each on 16 vCPUs (AMD EPYC).", "optB88-vdW single point on a slab in our DFT code, with a search for lower electronic states, 2 runs (48 to 55 atoms): 55 to 93 s each on 16 vCPUs (Intel Xeon).", "RPBE single point on a slab in our DFT code, with a search for lower electronic states, 2 runs (48 to 55 atoms): 30 to 33 s each on 16 vCPUs (AMD EPYC).", "searches for saddles and their ends with a learned potential, and not DFT (55 atoms): 30 s on one shared H100.", "rev-vdW-DF2 force constants of an adsorbate by finite differences in our DFT code, 2 runs (55 atoms): 273 to 416 s each on 16 vCPUs (AMD EPYC, Intel Xeon)."]}